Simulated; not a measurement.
{"formula": "PtCuAuZn", "space_group": "Pmmm", "property": "plasma frequency and Fermi velocity", "method": {"name": "r²SCAN", "program": "The DFT code and BoltzTraP2 26.3.1", "known_error": "In our tests on 28 metals, its plasma frequencies missed the measured ones by 13% in the median and were mostly too high, most of all in the magnets Fe and FeSn, at 1.7 and 2.6 times the measured."}, "notes": ["BoltzTraP2 interpolated the bands from 3744 irreducible k-points. The sums over the Fermi surface are at 300 K, without spin–orbit coupling. The plasma frequency is Drude's, unscreened. All electrons are taken to have one mean free path λ, which isn't calculated. Correlations that make electrons heavier are left out."], "values": {"plasma_frequency_eV": 6.02, "rms_fermi_velocity_1e5_m_per_s": 10.3, "resistivity_times_mean_free_path_1e-16_ohm_m2": 14.8, "lowest_plasma_frequency_eV": 4.44, "highest_plasma_frequency_eV": 6.8, "resistivity_times_mean_free_path_along_best_axis_1e-16_ohm_m2": 11.6, "resistivity_times_mean_free_path_along_worst_axis_1e-16_ohm_m2": 24.9}, "structure": {"cell": {"a": 3.643, "b": 3.916, "c": 4.018}, "sites": [["Pt", "1a", 0, 0, 0], ["Cu", "1d", 0.5, 0, 0.5], ["Au", "1g", 0, 0.5, 0.5], ["Zn", "1f", 0.5, 0.5, 0]], "relaxed_in": "r²SCAN", "starting_structure": "a calculated one from the Open Quantum Materials Database"}, "ground_state": {"method": "r²SCAN", "program": "dft", "energy_above_hull_meV_per_atom": 21, "magnetic_order": "none"}, "notes_on_the_results": {"notes": ["The plasma frequency is 6.80 eV along a, 6.55 along b and 4.44 along c, with a root mean square of 6.02. On their own k-mesh, these sums have 0.19 states per eV and atom at the Fermi level.", "The resistivity times λ is 11.6 × 10⁻¹⁶ Ω m² along a, 13.1 along b and 24.9 along c, with a harmonic mean of 14.8."]}, "run_times": {"this_property": ["r²SCAN single point with band energies, 5 runs (4 atoms, 784 k-points): from 11 s (bands at 220 k-points) to 15 s (bands at 546 k-points) on 4 vCPUs (AMD EPYC), summing to 66 s.", "r²SCAN single point with band energies, 3 runs (4 atoms, 784 k-points): from 10 s (bands at 1,440 k-points) to 12 s (bands at 1,872 k-points) on 16 vCPUs (AMD EPYC), summing to 34 s.", "BoltzTraP2, band interpolation and Boltzmann transport, 3 runs (4 atoms, 3 bands): from 5 s (220 irreducible k-points) to 12 s (1,440 irreducible k-points) on 4 vCPUs (AMD EPYC), summing to 23 s.", "BoltzTraP2, band interpolation and Boltzmann transport (4 atoms, 3 bands, 3,744 irreducible k-points): 41 s on 32 vCPUs (AMD EPYC).", "Together these used 37 vCPU-minutes."]}}